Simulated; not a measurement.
{"series": "F going under W(110)", "what_changes": "the coverage", "about": "These values are gathered from the members' own records, and the series may have further members that aren't given here. A pair of members is compared in the methods that have both. The methods disagree on it if two put it in opposite orders, each by more than any stated margin, and it's otherwise too close to tell if one is within that margin. Signs are counted likewise. A percentage is null where the mean size is within the margin. Agreement between methods doesn't show that they're right.", "quantities": [{"quantity": "the shallow state's energy over that on the face, in eV"}, {"quantity": "the deep state's energy over that on the face, in eV", "methods_and_checks": ["Plane-wave PAW DFT in VASP 6.6.1, with its usual datasets at 450 eV. rev-vdW-DF2 made the structures, from the proposals of the learned potential PET-MAD. RPBE, BEEF-vdW and r²SCAN+rVV10 are single points on those, with all lengths scaled to each one's own lattice. The face is an ideal one, in a small cell with no other defect, and energies are electronic unless they say otherwise. The shallow zone is the first 2 to 3 Å under the face, and the deep one the next as many. The values are for one atom going under, while any others stay on the face. Our check against measurements, mostly quoted ones, had only lone atoms in pure metals, with no halogen and only two on a lattice site. It added the interstitials' zero-point energies. For the deepest H's energy against the enthalpy of solution in the bulk, in 14 cases (H), rev-vdW-DF2 was off by a mean 0.11 eV (24% of their mean size), and by 21% in the changes between them, which met our mark. The first figure is 42% in RPBE, 52% in BEEF-vdW and 23% in r²SCAN+rVV10. For the face's state against the deepest, beside the enthalpy of segregation, in 15 cases (C, S, Si and H), rev-vdW-DF2 was off by a mean 0.29 eV (23% of their mean size), and by 56% in the changes between them, which missed our mark. The first figure is 25% in RPBE, 25% in BEEF-vdW and 30% in r²SCAN+rVV10. Those on a lattice site were off by 0.70 eV (50%) and 0.75 eV (79%), against measurements that we had marked beforehand as weak. For the barriers against measured ones, most of which are of diffusion in the bulk and were set beside the inner hop's, in 15 cases (C, H, N and O), rev-vdW-DF2 was off by a mean 0.24 eV (18% of their mean size), and by 34% in the changes between them, which missed our mark. The first figure is 17% in RPBE, 19% in BEEF-vdW and 19% in r²SCAN+rVV10."], "members": [{"member": "1.8 on each nm²", "rev-vdW-DF2": 6.39, "RPBE": 6.6, "BEEF-vdW": 6.61, "r²SCAN+rVV10": 6.61}, {"member": "5.3 on each nm²", "rev-vdW-DF2": 6.27, "RPBE": 6.47, "BEEF-vdW": 6.49, "r²SCAN+rVV10": 6.51}, {"member": "10.5 on each nm²", "rev-vdW-DF2": 6.12, "RPBE": 6.28, "BEEF-vdW": 6.31, "r²SCAN+rVV10": 6.46}], "agreement": {"margin": 0.05, "all methods": {"on_each_member's_sign": {"agree": 3, "disagree": 0}, "on_each_pair's_order": {"agree": 2, "disagree": 0, "too_close_to_tell": 1}}, "RPBE against rev-vdW-DF2": {"on_each_member's_sign": {"agree": 3, "disagree": 0}, "on_each_pair's_order": {"agree": 3, "disagree": 0}, "mean_difference": 0.19, "mean_absolute_difference_as_percent_of_the_mean_size": 3.0, "mean_absolute_difference_in_changes_between_members_as_percent_of_their_mean_size": 18.5}, "BEEF-vdW against rev-vdW-DF2": {"on_each_member's_sign": {"agree": 3, "disagree": 0}, "on_each_pair's_order": {"agree": 3, "disagree": 0}, "mean_difference": 0.21, "mean_absolute_difference_as_percent_of_the_mean_size": 3.4, "mean_absolute_difference_in_changes_between_members_as_percent_of_their_mean_size": 11.1}, "r²SCAN+rVV10 against rev-vdW-DF2": {"on_each_member's_sign": {"agree": 3, "disagree": 0}, "on_each_pair's_order": {"agree": 2, "disagree": 0, "too_close_to_tell": 1}, "mean_difference": 0.267, "mean_absolute_difference_as_percent_of_the_mean_size": 4.3, "mean_absolute_difference_in_changes_between_members_as_percent_of_their_mean_size": 44.4}}}]}